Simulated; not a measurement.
{"formula": "Na2LiCeBr6", "space_group": "P2_1/c", "property": "effective masses", "method": {"name": "r²SCAN+U without spin–orbit coupling or phonons, as the bare bands' conductivity masses, averaged over each edge's carriers at 300 K", "program": "The DFT code and BoltzTraP2 26.3.1"}, "notes": ["A carrier's mass is the harmonic mean over directions.", "The distance to the next band is the least at one k-point, among the states within 0.1 eV of the edge.", "A density-of-states mass is that of one band with both spins which would hold as many carriers.", "The moments are held in their order, which a real crystal may have lost at 300 K. Another order, even of nearly the same energy, can halve or double a heavy mass.", "Values are capped at 50 mₑ. A heavier mass is only rough, and the interpolation's noise can make it far too light.", "These masses can depend strongly on the U, and with the same U two codes differed by a quarter in one of our tests. Real carriers in such a crystal may hop as small polarons, which are left out.", "Coordinates of k are in the reciprocal axes of the conventional cell.", "The remaining notes are on the crystal's structure and ground state.", "In our tests on UO₂, CeO₂ and CeF₃, the gap in r²SCAN+U was about 1 to 3 eV too narrow (against the measured gaps in Chen and Kaltsoyannis, J. Phys. Chem. C 126, 11426, 2022; Lukens et al., Chemical Science, 2023; and Itoh et al., Journal of Luminescence, 2009).", "r²SCAN+U can choose the wrong magnetic order, or give one to a crystal that really has none."], "caution": "Some of these results are doubtful; see the notes after them.", "values": {"electron_mass_mₑ": "over 50", "electron_masses_by_direction_mₑ": {"along b": "over 50", "at 3° from [10−1]": "over 50", "at 23° from the normal to the bc plane": "over 50"}, "electron_density_of_states_mass_mₑ": 30, "effective_density_of_conduction_states_at_300_K_per_cm3": 4.2e+21, "conduction_bottom_at": "Γ", "distance_to_the_next_conduction_band_of_its_spin_eV": 0.0, "distance_to_the_conduction_bottom_of_the_other_spin_eV": 0.86, "hole_mass_mₑ": "over 50", "hole_masses_by_direction_mₑ": {"along a": "over 50", "normal to the ab plane": "over 50", "along b": "over 50"}, "hole_density_of_states_mass_mₑ": 25, "effective_density_of_valence_states_at_300_K_per_cm3": 3.2e+21, "valence_top_at": "Γ", "distance_to_the_next_valence_band_of_its_spin_eV": 0.0, "distance_to_the_valence_top_of_the_other_spin_eV": 1.34}, "structure": {"cell": {"a": 7.11, "b": 7.606, "c": 12.721, "beta": 121.81}, "sites": [["Na", "4e", 0.1994, 0.0911, 0.7386], ["Li", "2a", 0, 0, 0], ["Ce", "2d", 0.5, 0, 0.5], ["Br", "4e", 0.0989, 0.1947, 0.4293], ["Br", "4e", 0.2361, 0.6788, 0.4244], ["Br", "4e", 0.3947, 0.056, 0.2471]], "relaxed_in": "r²SCAN+U (U = 1 eV on Ce)", "starting_structure": "a calculated one from the Alexandria database"}, "ground_state": {"method": "r²SCAN+U", "program": "dft", "energy_above_hull_meV_per_atom": 34, "magnetic_order": "ferromagnetic", "kind_of_order_is_decided_in_this_method": false}, "notes_on_the_results": {"notes": ["Electrons, whose edge lies at Γ: 120 mₑ along b, 340 at 3° from [10−1] and 420 at 23° from the normal to the bc plane, with a harmonic mean of 220. Their density-of-states mass, that of one band with both spins which would hold as many carriers as all their valleys do, is 30.4 mₑ. At the edge's own wavevector, the next band of its spin lies 0.03 eV higher. Among the states within 0.1 eV of the edge, that vertical distance falls to zero. The other spin's edge lies about 0.86 eV higher.", "Holes, whose edge lies at Γ: 10000 mₑ along a, over 100000 normal to the ab plane and over 100000 along b, with a harmonic mean of 28000. Their density-of-states mass, that of one band with both spins which would hold as many carriers as all their valleys do, is 25.5 mₑ. Two bands of one spin meet at the edge, to within 5 meV. The other spin's edge lies about 1.34 eV lower.", "HSE06 puts the conduction bottom at zone-boundary point k = (0.5, 0, 0), so the electrons' masses may differ from these.", "HSE06 puts the valence top at zone-boundary point k = (0.5, 0, 0), so the holes' masses may differ from these.", "The gap of these bands, 2.14 eV, is well under HSE06's, 4.82, so their edges may be other states than the real ones, or have other shapes.", "The conduction band may be cerium's 4f, which r²SCAN misplaces.", "The interpolation failed our checks on a uniform k-mesh of 96 points, so these masses are from one of 240, with any finer points near the band edges.", "The remaining notes are on the crystal's structure and ground state.", "The magnetic order is undecided, since the lowest states are too close to rank with confidence. The spins lie 7.1 Å or more apart and hardly couple, so they would be paramagnetic at all but the lowest temperatures."], "on_the_method": {"known_error": "We have no test on magnets or on bands as narrow as its electrons' and holes', whose masses depend strongly on the functional and the U, and whose real carriers often hop as small polarons."}}, "run_times": {"this_property": ["r²SCAN+U single point with band energies, 8 runs (20 atoms, 72 k-points, spin-polarised): from 56 s (bands at 28 k-points) to 4.1 min (bands at 320 k-points) on 16 vCPUs (Intel Xeon), summing to 20 min.", "BoltzTraP2, band interpolation and Boltzmann transport, 2 runs (20 atoms, 8 bands): 3 s (78 irreducible k-points) and 5 s (33 irreducible k-points) on 4 vCPUs (AMD EPYC).", "Together these used 5.2 vCPU-hours."]}}